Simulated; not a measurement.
{"formula": "SrCrF6", "space_group": "Fm-3m", "property": "effective masses", "method": {"name": "r²SCAN+U without spin–orbit coupling or phonons, as the bare bands' conductivity masses, averaged over each edge's carriers at 300 K", "program": "The DFT code and BoltzTraP2 26.3.1"}, "notes": ["The distance to the next band is the least at one k-point, among the states within 0.1 eV of the edge.", "The masses are averaged over magnetic domains.", "A density-of-states mass is that of one band with both spins which would hold as many carriers.", "The moments are held in their order, which a real crystal may have lost at 300 K. Another order, even of nearly the same energy, can halve or double a heavy mass.", "These masses can depend strongly on the U, and with the same U two codes differed by a quarter in one of our tests. Real carriers in such a crystal may hop as small polarons, which are left out.", "The remaining notes are on the crystal's structure and ground state.", "In our tests on five chlorides and bromides, the gap in r²SCAN with a U was up to 1.5 eV too narrow. We have tested no fluoride, whose gap may be several eV too narrow.", "r²SCAN+U can choose the wrong magnetic order, or give one to a crystal that really has none."], "caution": "Some of these results are doubtful; see the notes after them.", "structure": {"cell": {"a": 8.467}, "sites": [["Sr", "4a", 0, 0, 0], ["Cr", "4b", 0.5, 0.5, 0.5], ["F", "24e", 0.2845, 0, 0]], "relaxed_in": "r²SCAN+U (U = 1 eV on Cr)", "starting_structure": "a calculated one from the Alexandria database"}, "values": {"electron_mass_mₑ": 14, "electron_density_of_states_mass_mₑ": 5.4, "effective_density_of_conduction_states_at_300_K_per_cm3": 3.1e+20, "conduction_bottom_at": "Γ", "distance_to_the_next_conduction_band_of_its_spin_eV": 2.79, "distance_to_the_conduction_bottom_of_the_other_spin_eV": 1.5, "hole_mass_mₑ": 17, "hole_density_of_states_mass_mₑ": 14, "effective_density_of_valence_states_at_300_K_per_cm3": 1.3e+21, "valence_top_at": "X", "distance_to_the_next_valence_band_of_its_spin_eV": 0.0, "distance_to_the_valence_top_of_the_other_spin_eV": 1.5}, "ground_state": {"method": "r²SCAN+U", "program": "dft", "energy_above_hull_meV_per_atom": 43, "magnetic_order": "ferromagnetic", "kind_of_order_is_decided_in_this_method": false}, "notes_on_the_results": {"notes": ["The gap of these bands, 1.13 eV, is well under HSE06's, 3.24, but HSE06 can overstate the gaps of such compounds, so either may be the nearer.", "The remaining notes are on the crystal's structure and ground state.", "The crystal lies 43 meV per atom above another structure of this formula, one from the Materials Project in space group C2/m.", "The magnetic order is undecided, since the lowest states are too close to rank with confidence.", "The gap depends on the order: in r²SCAN+U and on the same k-points, another state, with opposed spins and no net moment, has a gap that is 0.09 eV wider."], "on_the_method": {"known_error": "We have no test on magnets or on bands as narrow as its electrons' and holes', whose masses depend strongly on the functional and the U, and whose real carriers often hop as small polarons."}}, "run_times": {"this_property": ["r²SCAN+U single point with band energies, 4 runs (8 atoms, 400 k-points, spin-polarised): from 12 s (bands at 44 k-points) to 21 s (bands at 320 k-points) on 16 vCPUs (Intel Xeon), summing to 67 s.", "BoltzTraP2, band interpolation and Boltzmann transport (8 atoms, 3 bands, 190 irreducible k-points): 8 s on 4 vCPUs (AMD EPYC).", "Together these used 18 vCPU-minutes."]}}